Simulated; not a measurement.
{"material": "amorphous La₅₉Hf₂₉Al₁₂ oxide", "nominal_atomic_percent": {"Al": 4.54, "Hf": 10.96, "La": 22.31, "O": 62.19}, "how_its_cells_were_made": "The learned potential PET-MAD-S 1.6 cooled 6 melts of about 100 atoms (starting temperature 4200 to 4500 K) at 92 to 290 K/ps, with its pressure corrected to DFT's, to 45% of their starting temperature, and then to 300 K in a few ps. VASP, in r²SCAN+rVV10 without spin, then relaxed each glass's atoms and volume at 0 K. Springs kept the hot anions from pairing. So fast a quench leaves more disorder than a real glass has, and the composition may really crystallise or unmix.", "cell": "Number 4 of 6. One cell's values scatter about the glass's.", "atoms_in_the_cell": {"Al": 4, "Hf": 11, "La": 22, "O": 61}, "structure": {"method": "A learned potential's quench, last relaxed in r²SCAN+rVV10 by our DFT code.", "cubic_cell_side_angstrom": 11.272, "positions_angstrom": {"Al": [[1.79, 5.48, 3.7], [8.88, 7.45, 0.29], [7.9, 9.19, 9.46], [1.51, 10.79, 1.8]], "Hf": [[5.78, 0.75, 2.67], [11.24, 0.04, 4.39], [3.43, 10.8, 10.99], [9.31, 0.18, 7.48], [0.43, 5.6, 0.91], [3.89, 2.27, 8.18], [8.31, 2.19, 4.11], [10.98, 8.48, 2.47], [6.01, 9.11, 0.93], [8.22, 9.05, 3.76], [9.34, 5.92, 8.55]], "La": [[3.25, 7.25, 1.17], [3.36, 1.9, 4.67], [0.29, 8.87, 10.15], [6.89, 7.41, 6.53], [6.65, 1.09, 9.97], [0.11, 3.32, 6.02], [6.94, 3.48, 6.73], [9.05, 10.96, 1.04], [3.58, 8.41, 8.06], [0.54, 2.57, 1.9], [3.43, 9.05, 4.32], [10.88, 2.18, 9.58], [1.42, 0.01, 7.46], [0.14, 7.72, 6.28], [6.12, 5.83, 9.95], [1.67, 5.04, 9.03], [9.32, 5.64, 4.16], [5.82, 5.83, 3.09], [3.8, 5.4, 6.15], [8.38, 3.65, 0.88], [4.04, 3.28, 0.4], [6.03, 11.15, 6.19]], "O": [[4.6, 11.03, 4.03], [6.32, 1.73, 4.49], [7.57, 4.84, 8.39], [2.05, 9.2, 6.36], [4.41, 3.26, 6.46], [7.17, 10.14, 10.8], [10.34, 1.86, 3.82], [7.65, 10.36, 8.17], [7.47, 7.18, 3.94], [6.35, 3.22, 11.07], [10.0, 1.88, 0.57], [1.85, 2.59, 8.15], [3.35, 6.42, 3.97], [9.28, 8.86, 10.48], [1.73, 6.59, 10.79], [8.3, 1.07, 5.93], [10.77, 10.81, 8.95], [2.17, 6.6, 7.37], [2.23, 3.96, 4.67], [4.14, 1.18, 9.95], [0.02, 10.06, 1.11], [1.04, 9.68, 3.55], [1.96, 0.72, 0.46], [7.69, 4.1, 3.04], [9.68, 10.51, 3.3], [9.18, 6.44, 6.57], [10.7, 7.33, 0.68], [5.04, 8.1, 2.43], [4.89, 8.85, 6.17], [7.67, 7.56, 8.81], [5.15, 11.18, 0.88], [8.97, 3.65, 5.38], [5.95, 1.71, 7.93], [0.69, 3.94, 11.0], [4.77, 5.46, 0.87], [7.04, 7.43, 0.4], [7.7, 1.48, 2.18], [4.52, 8.81, 10.83], [1.45, 0.79, 3.01], [10.33, 4.64, 2.05], [8.96, 8.46, 1.84], [10.91, 7.25, 8.59], [10.67, 1.65, 7.33], [6.02, 5.4, 5.45], [2.74, 9.64, 1.37], [4.44, 2.23, 2.44], [8.93, 5.79, 10.72], [10.05, 8.0, 4.2], [10.68, 4.4, 8.31], [2.39, 10.02, 9.44], [5.03, 6.61, 8.03], [1.1, 6.94, 2.52], [6.98, 10.16, 2.51], [3.68, 0.62, 6.9], [10.66, 10.43, 6.14], [8.72, 1.49, 9.09], [1.93, 4.65, 2.03], [1.24, 1.24, 5.48], [0.38, 5.71, 4.85], [7.57, 9.5, 5.53], [3.93, 4.05, 9.32]]}}, "density": {"method": "The volume that VASP's r²SCAN+rVV10 gave after the learned potential's quench.", "known_error": "It was 4% from the measured density (root mean square) in 45 oxide glasses and dense films.", "g_per_cm3": 7.08}, "thermal_conductivity": {"method": "Calculated by the harmonic theory of Allen and Feldman, in r²SCAN+rVV10 without spin, by our plane-wave PAW DFT code. That relaxed the cell's atoms again at its volume, to 0.003 eV/Å, and found its force constants by perturbation theory, at 500 eV and Γ. They were interpolated to 4×4×4 wavevectors, with the long-ranged forces of the Born charges. A mode's diffusivity sums its couplings to the others by the heat flux, and we gave that sum's delta function a Gaussian's standard deviation of 0.97 meV, which is four spacings of the lower half of the modes. The modes have Bose–Einstein statistics, and the structure is frozen at every temperature. Anharmonicity, the long free paths of sound waves, any electrons' heat and a film's interfaces are left out.", "known_error": "It usually reads low, and it failed its check on films. For about 55 bulk oxide glasses at room temperature, it gave a median 0.8 of the measured value, and 0.65 to 1.1 for eight in ten. About a quarter of those were measured as diffusivities, which we multiplied by our own heat capacities. For 19 oxide and nitride films the median was 0.8 too, but that range was 0.5 to 1.6, and it predicted the changes between one laboratory's films no better than assuming none. In–Zn and In–Ga–Zn oxides read 0.45 to 0.75, and no oxide of Hf or Zr could be checked. Other temperatures are nearly unchecked, and the cold values can be much lower still, as Si₃N₄'s was at 100 K.", "at_300_k_w_per_m_k": 0.767, "along_x_y_and_z_at_300_k_w_per_m_k": [0.812, 0.725, 0.764], "by_temperature_w_per_m_k": {"100 K": 0.41, "150 K": 0.555, "200 K": 0.655, "250 K": 0.722, "300 K": 0.767, "400 K": 0.821, "500 K": 0.85, "600 K": 0.866}}, "dielectric_response": {"method": "Perturbation theory in r²SCAN+rVV10 by our DFT code, on a shifted 2×2×2 mesh, with the ions' part from the harmonic modes at Γ. One soft mode can dominate that part in a cell.", "known_error": "These weren't themselves checked against measurements. In 356 oxide cells both constants were a median 2% above those of a method in VASP, whose static constant erred by about 25% against measured oxides. That one was 1.6 to 1.8 times too high for five of nine films with much La or Zr, and only 0.4 to 0.6 of the four highest measured constants, those of Nb₂O₅, SrTa₂O₆, LaLuO₃ and a bismuth borate.", "electronic_dielectric_constant": 4.22, "static_dielectric_constant": 21.9, "mean_born_charges_e": {"Al": 2.85, "Hf": 4.86, "La": 4.13, "O": -2.55}}, "notes_on_the_results": {"remarks": ["1 of the 6 melts showed Bragg peaks at first, and ended amorphous only when cooled again, faster."]}, "run_times": ["r²SCAN+rVV10 relaxation, perturbation theory with a field and Allen–Feldman sums in our DFT code (98 atoms): 686 s on 16 vCPUs (AMD EPYC)."]}